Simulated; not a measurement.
{"material": "amorphous B₄₆H₂₉C₁₅N₁₀ at 1.851 g/cm³", "nominal_atomic_percent": {"B": 46.0, "C": 15.0, "H": 29.0, "N": 10.0}, "how_its_cells_were_made": "Learned potentials (NEPs) cooled 6 melts of about 126 atoms (starting temperature 3000 to 3700 K) at 7 to 32 K/ps, at the stated density. Of several coolings of each, the amorphous one of lowest energy was annealed by the learned potential PET-MAD. The amorphous ones were 6 from NEP89. VASP, in r²SCAN+rVV10 without spin, then relaxed each glass's atoms at 0 K. Springs hindered gas molecules from forming while it was hot. The density is an input. So fast a quench leaves far more dangling bonds than a real film has, and the composition may really crystallise or unmix.", "cell": "Number 4 of 5. One cell's values scatter about the glass's.", "atoms_in_the_cell": {"B": 58, "C": 19, "H": 36, "N": 12}, "structure": {"method": "A learned potential's quench, last relaxed in r²SCAN+rVV10 by our DFT code.", "cubic_cell_side_angstrom": 9.832, "positions_angstrom": {"B": [[6.68, 7.72, 5.09], [7.41, 6.03, 4.62], [0.05, 3.28, 9.51], [6.66, 0.67, 2.82], [1.96, 0.73, 7.79], [6.11, 2.4, 2.89], [1.83, 3.82, 6.14], [7.93, 5.4, 9.03], [7.05, 0.52, 6.83], [3.14, 1.34, 5.3], [9.35, 1.15, 2.12], [1.3, 6.11, 7.21], [7.45, 6.87, 8.15], [3.39, 7.34, 3.03], [9.78, 4.24, 1.18], [6.99, 4.77, 0.61], [5.27, 1.79, 5.87], [5.32, 8.59, 7.62], [8.46, 0.77, 3.65], [4.68, 8.25, 5.51], [2.71, 9.05, 3.79], [5.45, 4.62, 4.94], [1.86, 2.18, 6.62], [0.96, 8.19, 2.21], [8.11, 4.0, 1.83], [0.28, 6.59, 4.43], [8.83, 2.5, 3.36], [6.28, 1.6, 1.21], [8.58, 8.02, 7.46], [3.52, 5.48, 6.14], [9.61, 8.42, 4.61], [9.64, 4.98, 9.41], [8.32, 2.53, 9.23], [7.39, 3.55, 3.43], [5.65, 4.09, 3.34], [4.51, 2.79, 3.64], [9.21, 7.35, 5.91], [3.08, 7.48, 7.79], [1.46, 5.5, 5.1], [7.21, 2.99, 0.71], [8.55, 5.49, 0.9], [0.46, 7.57, 7.24], [7.08, 3.12, 6.54], [7.94, 1.16, 0.15], [8.72, 3.93, 8.3], [4.88, 2.73, 8.05], [7.08, 9.82, 1.06], [9.43, 0.4, 6.28], [7.12, 3.8, 8.98], [7.31, 1.9, 4.17], [8.15, 9.53, 2.36], [8.01, 8.69, 5.6], [4.84, 5.3, 2.6], [8.3, 7.98, 3.01], [5.83, 6.77, 6.18], [8.93, 2.66, 1.07], [9.18, 4.88, 6.1], [8.94, 9.71, 0.91]], "C": [[3.69, 3.37, 8.8], [2.33, 0.67, 4.16], [0.4, 8.63, 0.64], [1.61, 8.88, 9.71], [6.81, 1.76, 5.75], [3.8, 4.47, 9.81], [5.73, 0.27, 7.71], [3.15, 1.15, 6.94], [2.57, 7.78, 9.33], [9.79, 7.61, 3.25], [8.51, 3.69, 6.71], [7.1, 7.22, 3.62], [5.98, 7.2, 7.83], [4.67, 1.39, 7.28], [9.16, 0.01, 4.83], [1.19, 4.48, 2.12], [6.84, 4.57, 4.48], [0.66, 1.21, 7.05], [2.08, 0.38, 9.39]], "H": [[4.41, 5.31, 9.49], [0.7, 1.02, 2.22], [1.91, 3.65, 2.12], [3.57, 2.95, 2.93], [1.52, 1.14, 0.11], [5.26, 6.55, 8.35], [2.81, 4.84, 0.24], [6.4, 8.94, 0.62], [0.73, 5.66, 9.03], [5.1, 9.35, 5.27], [9.8, 2.91, 3.91], [1.23, 8.49, 7.02], [0.04, 1.65, 7.85], [2.21, 6.83, 9.72], [3.46, 9.31, 6.97], [5.81, 9.78, 3.24], [4.24, 4.07, 0.89], [2.47, 1.25, 3.25], [9.21, 2.9, 6.41], [6.02, 0.37, 8.77], [3.15, 0.45, 9.61], [6.26, 7.06, 2.95], [1.25, 0.63, 4.31], [0.03, 7.62, 0.42], [8.6, 6.55, 1.4], [2.82, 7.43, 4.99], [5.78, 4.48, 7.56], [3.1, 2.56, 9.23], [9.66, 7.89, 8.3], [5.21, 1.47, 0.67], [3.04, 3.71, 7.98], [0.85, 4.59, 3.15], [3.5, 8.0, 0.06], [1.1, 2.84, 9.19], [6.02, 5.37, 0.94], [1.74, 5.39, 1.88]], "N": [[2.76, 6.21, 7.18], [8.28, 9.5, 7.0], [0.8, 4.93, 6.39], [2.66, 4.66, 5.25], [4.89, 5.56, 5.89], [2.35, 8.28, 2.64], [8.82, 6.0, 5.25], [3.55, 7.96, 4.5], [6.14, 3.53, 7.77], [4.28, 2.11, 4.92], [3.96, 8.4, 7.01], [4.07, 6.32, 2.46]]}}, "density": {"method": "It's an input.", "g_per_cm3": 1.85}, "pressure": {"method": "The static pressure at that density, in r²SCAN+rVV10 by our DFT code.", "known_error": "It was within 1.5 GPa of VASP's in 19 films. It depends on the quench, and isn't a prediction of a deposited film's stress.", "gpa": 0.4}, "thermal_conductivity": {"method": "Calculated by the harmonic theory of Allen and Feldman, in r²SCAN+rVV10 without spin, by our plane-wave PAW DFT code. That relaxed the cell's atoms again at its volume, to 0.003 eV/Å, and found its force constants by perturbation theory, at 500 eV and the k-point (¼, ¼, ¼). They were interpolated to 4×4×4 wavevectors, with the long-ranged forces of the Born charges. A mode's diffusivity sums its couplings to the others by the heat flux, and we gave that sum's delta function a Gaussian's standard deviation of 2.1 meV, which is four spacings of the lower half of the modes. The modes have Bose–Einstein statistics, and the structure is frozen at every temperature. Anharmonicity, the long free paths of sound waves, any electrons' heat and a film's interfaces are left out.", "known_error": "It failed its check, and can read far too low. For 17 films of silicon nitride, silicon and carbon at room temperature, it gave a median 0.7 of the measured value, and 0.4 to 1.0 for eight in ten. It told them apart no better than one constant does. Hydrogenated silicon came out at a third of the measured value, and a bulk diamond-like carbon at under a tenth. Three carbon films read 0.8 to 1.5 at room temperature, and 0.4 to 0.9 at 100 K.", "cautions": ["Some of these results are doubtful; see the notes after them."], "at_300_k_w_per_m_k": 0.957, "along_x_y_and_z_at_300_k_w_per_m_k": [1.1, 1.07, 0.702], "by_temperature_w_per_m_k": {"100 K": 0.333, "150 K": 0.528, "200 K": 0.698, "250 K": 0.841, "300 K": 0.957, "400 K": 1.12, "500 K": 1.23, "600 K": 1.3}, "notes_on_the_results": {"cautions": ["In this cell, halving or doubling the Gaussian changes the value at 100 K by 14%."]}}, "dielectric_response": {"method": "Perturbation theory in r²SCAN+rVV10 by our DFT code, on a shifted 2×2×2 mesh, with the ions' part from the harmonic modes at Γ. One soft mode can dominate that part in a cell.", "known_error": "These weren't checked against measurements, and defect levels in a quenched cell's gap can inflate them. In 16 cells the electronic constant was a median 7% above that of a method in VASP, and the static one 11%.", "electronic_dielectric_constant": 6.83, "static_dielectric_constant": 9.77, "mean_born_charges_e": {"B": 0.75, "C": -1.05, "H": -0.04, "N": -1.87}}, "notes_on_the_results": {"remarks": ["One melt gave no relaxation. The relaxation stalled."]}, "run_times": ["r²SCAN+rVV10 relaxation, perturbation theory with a field and Allen–Feldman sums in our DFT code (125 atoms): 533 s on 16 vCPUs (AMD EPYC)."]}